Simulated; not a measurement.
{"formula": "NbNi2Zn", "space_group": "Pmmn", "property": "magnetic ground state among collinear orders", "method": {"name": "r²SCAN", "program": "dft", "known_error": "On metals of V to Ni other than oxides and halides in our tests, it told rightly whether a magnet has a net moment or is an antiferromagnet in 82 of 96, made strong magnets' net moments 14% too large on average, and gave moments to 13 of 22 that have no magnetic order. Its competing phases and elements may have used any of our builds. Put on one zero, their energies agreed within 0.13 meV per atom in nine of ten, but about one magnetic run in fifty ended in another state."}, "notes": ["The moments are spins alone, and a site's is that within a sphere whose radius is about 0.4 of its atom's shortest bond.", "Moments that are too large can reverse the polarisation's sign, as they do in iron.", "In our tests r²SCAN made most magnetic metals' net moments too large, a few by over half. A weak moment can be several times too large, and even a large one may not be real."], "caution": "Some of these results are doubtful; see the notes after them.", "structure": {"origin_choice": 2, "cell": {"a": 4.29, "b": 5.557, "c": 4.33}, "sites": [["Nb", "2a", 0.25, 0.25, 0.2036], ["Ni", "4e", 0.25, 0.4988, 0.6967], ["Zn", "2b", 0.25, 0.75, 0.218]], "relaxed_in": "r²SCAN", "starting_structure": "a calculated one from the Alexandria database"}, "values": {"magnetic_order": "ferromagnetic", "kind_of_order_is_decided_in_this_method": true, "net_moment_μB_per_formula_unit": 0.75, "magnetisation_T": 0.17, "site_moments_μB": {"Nb": 0.1, "Ni": 0.31}, "spin_polarisation_at_fermi_level_percent": -9, "list_of_orders": [{"order": "parallel spins", "energy_meV_per_magnetic_atom": 0}, {"order": "spins opposed in all of the Ni–Ni pairs at 2.74 Å and all at 3.39 Å", "energy_meV_per_magnetic_atom": 9.4}, {"order": "spins opposed in none of the Ni–Ni pairs at 2.74 Å and all at 3.39 Å", "energy_meV_per_magnetic_atom": 10.0}, {"order": "spins opposed in half of the Ni–Ni pairs at 2.74 Å and half at 3.39 Å (0.2 μB on Ni)", "energy_meV_per_magnetic_atom": 12.2}]}, "ground_state": {"method": "r²SCAN", "program": "dft", "energy_above_hull_meV_per_atom": 35}, "notes_on_the_results": {"notes": ["By their coarse meshes of k-points, the list's energies can be several meV off.", "The polarisation is averaged over about 0.1 eV, and is negative since it favours the minority spin.", "DFT often gives a metal weak moments that the real one lacks, so this one's may not be real.", "This is the lowest state found from 17 collinear starts. The list's distances and energies, per Ni, are from rougher runs with fewer k-points, on the structure relaxed from parallel spins. With the two compared states relaxed and with the full k-points, the best other state (spins opposed in none of the pairs at 2.74 Å and all at 3.39 Å) lies 5.7 meV per Ni higher. The list leaves out the state without moments, which lies at +14.3."]}}